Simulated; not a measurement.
{"material": "amorphous SiO₂/largely crystalline HfO₂ with an oxide layer of 50% Ba and 50% Mg, at 10.9×10¹⁴ cations/cm²", "family": "thinner and thicker dipole layers between amorphous silica and largely crystalline hafnia", "design": {"dopant": "Ba", "codopant": "Mg", "share": 50, "cations": 12}, "added_cations_1e14_per_cm2": {"Ba": 5.44, "Mg": 5.44}, "method": "Learned potentials made this structure. NEP89 quenched the two films, and PET-MAD relaxed them, and then, with every mass set to 25 u, melted the middle of the stack at 5000 K, held it at 3200 K for 4.5 ps, cooled it to 1400 K in 9 ps and then to 100 K, and relaxed it. r²SCAN at 500 eV (PAW, Γ point, dipole correction) then relaxed it for up to 12 steps, towards 0.12 eV/Å. Atoms tagged 0 stayed where the potentials put them, and those tagged 2 moved as one body. The undoped stacks' and crystalline oxides' values were calculated beforehand in the DFT code, with the same PAW files. A threshold shift is the vacuum step of a blank, which is the same stack with a layer of HfO₂, less this stack's. The blank's layer has as many cations as this one. What HSE06 adds to the blank is taken from a blank with eight. No cell was tested for whether bonds still join the silica to the hafnia.", "check_against_measurements": "At this dose the method failed its check. With La, Al and Y, mean shifts from the blank were 0.37 V off, where predicting no shift gives 0.29, though the three came out in the measured order. From the stack with no layer, which wasn't the check's zero, they were 0.20 V off. The measured values were interpolated or scaled from other doses, and the other elements and quantities are unchecked at this one. No measured shift was compared for Ba. Measured with Mg alone, in other stacks: −0.2 V (Ritzenthaler et al., ICICDT 2015) and −0.5 V (Sato et al., VLSI Symposium 2008), both at unknown doses.", "limits": "There is no silicon channel, gate metal or fixed charge, and the layer was put at the interface by hand. The potentials have no explicit long-range electrostatics. PET-MAD's energies favour large dipoles more than r²SCAN's do, so it probably exaggerates differences between layers. The slab's free faces can set its gap. The melt's height is fixed by an assumed volume for each oxide, which the added thickness mostly repeats.", "note": "This is one small glass. Its step scatters from glass to glass by 0.6 to 1.2 V, depending on the layer, so only the mean of many is a prediction. A state's shares are as the DFT code divides it among the atoms, and another division would give other shares.", "zero_of_the_shifts": "The blank only adds HfO₂ to HfO₂, which should shift nothing, yet its vacuum step lies 0.41 ± 0.05 V from that of the stack with no layer, for an unknown cause. So the zero of these shifts is unsure by about that much, and those from the blank were mostly more negative than the measured ones.", "threshold_shift_of_all_cells_V": {"mean": -1.386, "standard_error": 0.094, "cells": 127, "mean_from_the_stack_with_no_layer": -0.976}, "r2SCAN": {"vacuum_step_hafnia_less_silica_eV": 1.325, "slab_gap_eV": 3.033, "highest_filled_state_shares": {"Si": 0.0, "O": 0.94, "Hf": 0.04, "Mg": 0.0, "Ba": 0.03}, "lowest_empty_state_shares": {"Si": 0.24, "O": 0.7, "Hf": 0.0, "Mg": 0.01, "Ba": 0.05}, "threshold_shift_V": -3.552, "largest_force_left_eV_per_angstrom": 0.187, "dopants": {"Ba": {"effective_coordination_number": 5.02, "oxygen_bond_angstrom": 2.684, "share_of_its_oxygens_on_Si": 0.67, "share_of_its_oxygens_on_Hf": 0.4}, "Mg": {"effective_coordination_number": 4.26, "oxygen_bond_angstrom": 2.03, "share_of_its_oxygens_on_Si": 0.43, "share_of_its_oxygens_on_Hf": 0.57}}, "Si_O_Si_bridges": 40, "oxygens_on_one_Si": 16, "O_O_bonds": 0}, "structure_from_the_learned_potentials": {"cell_angstrom": [10.5, 10.5, 30.0], "elements": "Si O O O O O O Si O Si O O Si O Si Si O O O O O O O Si O Si Si Si O Si O O Si O Si O O O Si Si O O O O O O Si Si O O O O O O Si Si O O O O O Si Si O O O O Si O Si O Si O Hf Hf O Hf Hf Hf O O Hf Hf O O Hf Hf O Hf O O O O O O O Hf O Hf Hf O O O Hf O O O O O O Hf O O Hf O O O Hf O O O Hf O O O Hf O Hf O O O O O O O Hf Hf O Hf Hf O O O O O Mg Mg O Ba Ba O O Mg Mg O Ba O Mg Mg Ba O O O O O Ba O Ba", "tags": "000101010101000101100110101010011100000101101001111000110010110010111110122221212221221211212122211112212211221111111222222112211121212112212111111111111111111111111111", "positions_angstrom": [[4.192, 7.309, 6.218], [10.113, 2.678, 6.894], [5.676, 0.878, 5.096], [5.941, 2.509, 15.425], [7.445, 2.252, 6.601], [4.248, 4.376, 12.061], [2.158, 2.069, 6.372], [3.627, 10.113, 13.014], [2.629, 6.923, 5.99], [0.392, 2.633, 12.02], [1.363, 6.406, 8.318], [2.406, 5.224, 10.477], [7.486, 5.762, 8.552], [6.693, 7.176, 8.439], [5.198, 10.013, 5.915], [9.061, 0.167, 9.654], [8.448, 8.192, 6.351], [7.772, 4.989, 9.987], [10.3, 5.298, 10.068], [10.499, 6.681, 5.951], [5.989, 3.708, 5.228], [3.936, 3.218, 9.801], [1.151, 7.404, 10.858], [3.377, 1.341, 7.168], [0.495, 8.914, 12.958], [1.363, 6.176, 6.691], [0.721, 10.427, 13.566], [5.959, 2.256, 5.978], [4.831, 9.427, 13.811], [1.162, 3.162, 7.054], [6.44, 9.789, 6.936], [9.492, 3.202, 11.278], [1.163, 6.064, 9.918], [0.119, 10.439, 9.634], [8.837, 1.728, 7.198], [5.156, 6.067, 5.858], [8.263, 9.516, 8.754], [6.666, 4.734, 7.598], [5.213, 7.354, 9.056], [7.28, 2.338, 14.451], [4.788, 8.552, 5.312], [8.605, 9.204, 16.125], [4.837, 5.812, 9.688], [4.737, 2.256, 7.078], [8.15, 0.297, 10.969], [1.644, 3.34, 8.61], [6.424, 5.077, 6.004], [9.011, 0.231, 15.75], [10.461, 0.067, 14.966], [4.891, 4.802, 16.409], [0.81, 3.792, 13.068], [8.926, 6.031, 7.869], [8.643, 1.626, 8.806], [3.774, 10.405, 6.584], [4.552, 3.258, 15.955], [9.104, 4.818, 11.037], [4.245, 7.67, 7.815], [7.83, 5.786, 5.503], [5.078, 8.456, 10.16], [1.404, 4.589, 6.367], [6.611, 2.456, 12.98], [1.653, 7.865, 12.415], [8.938, 6.659, 6.358], [8.978, 0.225, 6.586], [2.312, 0.078, 13.95], [2.813, 1.052, 8.665], [2.029, 6.596, 13.281], [2.494, 2.441, 9.626], [1.661, 2.332, 10.975], [3.945, 4.733, 10.528], [8.874, 5.595, 12.38], [8.029, 9.513, 7.144], [5.959, 9.383, 19.157], [9.498, 1.53, 24.478], [4.251, 9.364, 23.376], [0.752, 7.924, 24.901], [5.999, 1.528, 24.478], [0.791, 3.408, 19.32], [9.498, 6.78, 24.476], [4.219, 9.521, 21.25], [2.5, 8.247, 23.084], [7.748, 9.366, 23.38], [2.5, 6.776, 24.474], [2.381, 7.055, 19.198], [0.746, 5.484, 24.843], [0.75, 4.113, 23.375], [9.435, 5.906, 20.79], [7.744, 5.486, 24.85], [2.66, 0.353, 20.72], [0.677, 3.348, 17.35], [7.75, 2.678, 24.904], [9.526, 9.652, 19.212], [6.0, 2.999, 23.088], [10.037, 5.879, 15.689], [7.751, 7.928, 24.904], [4.249, 7.925, 24.902], [7.748, 4.116, 23.378], [0.748, 9.909, 21.155], [4.203, 8.131, 19.211], [5.924, 0.169, 20.716], [7.734, 9.598, 21.275], [2.5, 2.996, 23.083], [4.247, 2.675, 24.902], [9.363, 7.366, 16.809], [7.745, 0.237, 24.852], [9.488, 0.277, 22.893], [1.925, 1.771, 19.553], [4.162, 7.849, 17.294], [0.752, 2.675, 24.902], [2.495, 0.272, 22.892], [2.525, 5.719, 20.773], [5.974, 4.11, 19.286], [4.284, 6.849, 20.868], [6.431, 5.381, 17.52], [7.8, 3.903, 17.562], [2.545, 9.597, 19.149], [2.576, 4.458, 19.182], [0.75, 9.363, 23.376], [9.498, 8.251, 23.088], [5.995, 0.276, 22.892], [0.746, 0.234, 24.845], [4.249, 4.114, 23.375], [2.496, 5.522, 22.891], [9.758, 2.138, 19.963], [7.378, 6.836, 16.606], [6.0, 6.777, 24.477], [5.994, 5.525, 22.89], [5.915, 5.599, 20.779], [0.819, 4.42, 21.242], [7.658, 6.794, 20.987], [4.25, 0.234, 24.848], [9.545, 4.579, 19.316], [6.0, 8.25, 23.089], [4.203, 4.35, 21.277], [9.487, 5.526, 22.891], [7.963, 3.237, 19.515], [9.326, 0.343, 20.712], [9.499, 3.001, 23.088], [2.5, 1.527, 24.475], [0.694, 8.386, 19.334], [4.249, 5.483, 24.847], [8.516, 3.353, 14.741], [7.753, 4.261, 21.242], [0.601, 7.033, 20.904], [7.806, 0.767, 14.719], [2.588, 4.7, 13.283], [9.38, 3.284, 16.58], [0.679, 8.163, 17.314], [5.893, 9.205, 16.22], [2.264, 9.212, 9.385], [9.28, 1.312, 16.869], [5.98, 6.696, 18.995], [4.096, 3.113, 19.322], [7.674, 8.253, 19.649], [9.298, 7.16, 18.875], [2.292, 5.997, 16.844], [7.398, 1.409, 20.147], [9.64, 4.878, 14.035], [4.644, 2.595, 13.095], [6.748, 9.055, 12.04], [3.934, 2.478, 17.214], [0.176, 1.151, 12.644], [2.875, 8.935, 12.045], [4.15, 0.895, 12.18], [4.425, 1.44, 20.332], [1.743, 0.897, 17.016], [3.603, 3.412, 14.595], [6.73, 2.374, 10.488]]}, "structure_after_r2SCAN": {"cell_angstrom": [10.5, 10.5, 30.0], "elements": "Si O O O O O O Si O Si O O Si O Si Si O O O O O O O Si O Si Si Si O Si O O Si O Si O O O Si Si O O O O O O Si Si O O O O O O Si Si O O O O O Si Si O O O O Si O Si O Si O Hf Hf O Hf Hf Hf O O Hf Hf O O Hf Hf O Hf O O O O O O O Hf O Hf Hf O O O Hf O O O O O O Hf O O Hf O O O Hf O O O Hf O O O Hf O Hf O O O O O O O Hf Hf O Hf Hf O O O O O Mg Mg O Ba Ba O O Mg Mg O Ba O Mg Mg Ba O O O O O Ba O Ba", "tags": "000101010101000101100110101010011100000101101001111000110010110010111110122221212221221211212122211112212211221111111222222112211121212112212111111111111111111111111111", "positions_angstrom": [[4.192, 7.309, 6.218], [10.113, 2.678, 6.894], [5.676, 0.878, 5.096], [5.566, 2.399, 15.011], [7.445, 2.252, 6.601], [4.1, 4.46, 12.062], [2.158, 2.069, 6.372], [3.406, 10.149, 12.93], [2.629, 6.923, 5.99], [0.245, 2.624, 11.941], [1.363, 6.406, 8.318], [2.347, 5.276, 10.441], [7.486, 5.762, 8.552], [6.693, 7.176, 8.439], [5.198, 10.013, 5.915], [9.048, 0.158, 9.682], [8.448, 8.192, 6.351], [7.713, 4.951, 9.948], [10.243, 5.258, 10.044], [10.499, 6.681, 5.951], [5.989, 3.708, 5.228], [3.886, 3.244, 9.817], [1.009, 7.415, 10.826], [3.377, 1.341, 7.168], [0.284, 8.913, 12.886], [1.363, 6.176, 6.691], [0.499, 10.439, 13.457], [5.959, 2.256, 5.978], [4.652, 9.616, 13.758], [1.162, 3.162, 7.054], [6.44, 9.789, 6.936], [9.364, 3.155, 11.169], [1.077, 6.072, 9.904], [0.11, 10.442, 9.655], [8.837, 1.728, 7.198], [5.156, 6.067, 5.858], [8.263, 9.516, 8.754], [6.666, 4.734, 7.598], [5.213, 7.354, 9.056], [6.95, 2.305, 14.074], [4.788, 8.552, 5.312], [8.14, 9.036, 15.352], [4.805, 5.815, 9.657], [4.737, 2.256, 7.078], [8.08, 0.282, 10.95], [1.644, 3.34, 8.61], [6.424, 5.077, 6.004], [8.54, 0.102, 15.285], [10.121, 0.16, 14.785], [4.516, 4.766, 15.992], [0.586, 3.778, 13.007], [8.926, 6.031, 7.869], [8.643, 1.626, 8.806], [3.774, 10.405, 6.584], [4.2, 3.182, 15.659], [9.022, 4.774, 10.996], [4.245, 7.67, 7.815], [7.83, 5.786, 5.503], [5.055, 8.47, 10.146], [1.404, 4.589, 6.367], [6.332, 2.538, 12.603], [1.448, 7.847, 12.402], [8.938, 6.659, 6.358], [8.978, 0.225, 6.586], [2.077, 0.088, 13.87], [2.813, 1.052, 8.665], [1.787, 6.583, 13.291], [2.464, 2.436, 9.646], [1.57, 2.401, 10.954], [3.881, 4.784, 10.522], [8.754, 5.554, 12.323], [8.029, 9.513, 7.144], [5.4, 9.394, 18.923], [8.846, 1.611, 24.174], [3.598, 9.445, 23.073], [0.099, 8.006, 24.597], [5.347, 1.61, 24.174], [0.174, 3.463, 18.954], [8.846, 6.861, 24.173], [3.581, 9.591, 20.924], [1.848, 8.328, 22.78], [7.096, 9.448, 23.076], [1.847, 6.857, 24.17], [1.768, 7.18, 18.887], [0.093, 5.565, 24.54], [0.097, 4.194, 23.071], [8.837, 5.941, 20.456], [7.092, 5.567, 24.546], [2.042, 0.467, 20.466], [0.004, 3.081, 17.032], [7.098, 2.76, 24.6], [8.81, 9.678, 18.949], [5.347, 3.08, 22.785], [9.705, 6.001, 15.488], [7.098, 8.009, 24.601], [3.596, 8.006, 24.599], [7.095, 4.197, 23.074], [0.101, 9.989, 20.829], [3.565, 8.265, 18.982], [5.31, 0.227, 20.459], [7.106, 9.661, 21.001], [1.847, 3.078, 22.779], [3.595, 2.756, 24.599], [8.891, 7.419, 16.525], [7.092, 0.318, 24.549], [8.835, 0.358, 22.589], [1.385, 1.914, 19.306], [3.484, 8.371, 16.997], [0.099, 2.756, 24.598], [1.842, 0.353, 22.588], [1.857, 5.81, 20.46], [5.39, 4.178, 19.019], [3.612, 6.947, 20.656], [5.891, 5.377, 17.273], [7.164, 3.799, 17.276], [1.896, 9.728, 18.909], [1.911, 4.575, 18.81], [0.097, 9.444, 23.072], [8.845, 8.332, 22.785], [5.342, 0.357, 22.589], [0.093, 0.315, 24.541], [3.597, 4.195, 23.072], [1.843, 5.603, 22.587], [9.149, 2.181, 19.634], [6.893, 6.92, 16.562], [5.347, 6.858, 24.173], [5.341, 5.606, 22.587], [5.218, 5.694, 20.465], [0.164, 4.49, 20.91], [6.991, 6.817, 20.445], [3.597, 0.315, 24.544], [8.91, 4.621, 18.972], [5.348, 8.331, 22.785], [3.534, 4.408, 20.934], [8.834, 5.607, 22.588], [7.335, 3.282, 19.277], [8.692, 0.422, 20.431], [8.846, 3.082, 22.785], [1.847, 1.608, 24.172], [0.079, 8.487, 19.096], [3.596, 5.564, 24.543], [8.165, 3.28, 14.502], [7.138, 4.336, 20.961], [0.01, 7.101, 20.651], [7.505, 0.72, 14.106], [2.369, 4.682, 13.204], [8.691, 2.947, 16.411], [0.084, 8.429, 17.023], [5.492, 9.566, 16.269], [2.365, 9.214, 9.496], [8.35, 1.021, 16.54], [4.949, 6.623, 18.57], [3.469, 3.221, 19.136], [7.199, 8.418, 19.363], [8.895, 7.192, 18.599], [1.888, 6.384, 16.472], [6.785, 1.442, 19.853], [9.413, 4.79, 13.991], [4.376, 2.572, 12.883], [6.802, 9.112, 12.381], [3.64, 2.407, 16.939], [0.016, 1.118, 12.467], [2.714, 8.866, 12.071], [3.806, 0.875, 11.953], [3.831, 1.505, 20.061], [1.44, 0.83, 16.814], [3.219, 3.258, 14.342], [6.565, 2.261, 10.218]]}, "run_times": ["melt and quench of 2 cells with the learned potential PET-MAD, 64 runs (168 atoms): 2,081 to 5,093 s each on 4 vCPUs (AMD EPYC, Intel Xeon).", "r²SCAN relaxation, 127 runs (168 atoms): 87 to 958 s each on 16 vCPUs (AMD EPYC, Intel Xeon).", "HSE06 single point, 4 runs (168 atoms): 447 to 773 s each on 16 vCPUs (AMD EPYC, Intel Xeon)."]}